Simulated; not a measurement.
{"formula": "InGaSe3", "space_group": "Cmc2_1", "property": "relaxed structure and formation energy", "method": {"name": "r²SCAN+rVV10", "program": "dft", "known_error": "On layered crystals in our tests, it missed measured formation enthalpies by 0.08 eV per atom and volumes by 1.9% on average. Its competing phases and elements may have used any of our builds. Put on one zero, their energies agreed within 0.13 meV per atom in nine of ten, but about one magnetic run in fifty ended in another state."}, "notes": ["A learned potential took the relaxation's first steps, and DFT finished it. No distortion of lower symmetry was looked for, except any that an order of spins or orbitals brings, so the crystal may be unstable against one.", "The hull is built from a list of measured and predicted phases of these elements, in the same method. Most of those were relaxed by a learned potential and then loosely by DFT, which in a few left the potential's cell as it was.", "A label such as Se1 counts that element's sites, in the structure's order.", "The formation energy is relative to fcc In, α-Ga and trigonal Se.", "The gap in r²SCAN+rVV10 is typically 20 to 30% too narrow, by our tests."], "values": {"formation_energy_eV_per_atom": -0.689, "energy_above_hull_meV_per_atom": 0, "cohesive_energy_eV_per_atom": 3.45, "band_gap_eV": 1.39, "gap_is_direct": false, "least_direct_gap_eV": 1.54, "density_g_per_cm3": 5.46, "volume_Å3_per_atom": 25.61, "magnetic_order": "none", "dimensions_of_bonding": 2, "is_polar": true, "nearest_neighbours_Å": {"Ga–Se": 2.37, "In–Se": 2.68}, "neighbours": {"In": "6 Se at 2.68 to 2.80 Å [InSe₆ octahedron, angles 85 to 98°]", "Ga": "4 Se (1 at 2.37 and 3 at 2.45 Å) [GaSe₄ tetrahedron, angles 101 to 128°]", "Se1": "2 Ga at 2.45 Å (107° apart) and 1 In at 2.79 Å", "Se2": "1 Ga at 2.45 Å and 3 In (1 at 2.77 and 2 at 2.80 Å)", "Se3": "1 Ga at 2.37 Å and 2 In at 2.68 Å"}, "shortest_distances_of_other_pairs_Å": {"In–Ga": 3.59, "In–In": 3.93, "Ga–Ga": 3.93}, "lowest_mixture_of_other_formulas": [{"formula": "Ga2Se3", "space_group": "Cc", "share_of_atoms": 0.5, "formation_energy_eV_per_atom": -0.694, "structure_is_from": "the Materials Project"}, {"formula": "In2Se3", "space_group": "I4_1/amd", "share_of_atoms": 0.5, "formation_energy_eV_per_atom": -0.674, "structure_is_by_analogy": true}], "energy_above_that_mixture_meV_per_atom": -5}, "structure": {"cell": {"a": 3.929, "b": 20.22, "c": 6.448}, "sites": [["In", "4a", 0, 0.1655, 0], ["Ga", "4a", 0, 0.383, 0.0586], ["Se", "4a", 0, 0.0632, 0.7089], ["Se", "4a", 0, 0.2778, 0.2459], ["Se", "4a", 0, 0.3994, 0.6951]], "relaxed_in": "r²SCAN+rVV10", "before_relaxation": {"source": "a calculated one from the Alexandria database", "space_group": "Cmc2_1", "cell": {"a": 3.975, "b": 21.694, "c": 6.554}, "sites": [["In", "4a", 0, 0.1691, 0], ["Ga", "4a", 0, 0.3757, 0.0592], ["Se", "4a", 0, 0.0731, 0.709], ["Se", "4a", 0, 0.2766, 0.2469], ["Se", "4a", 0, 0.3919, 0.6961]]}}, "notes_on_the_results": {"notes": ["Through its 6 Se, In shares edges with 2 In and 2 Ga, and corners with 4 In (In–Se–In 132°) and 3 Ga. Through its 4 Se, Ga shares edges with 2 In, and corners with 3 In and 2 Ga (Ga–Se–Ga 107°).", "The strongest bonds, judged by their lengths, form layers, and the shortest contact between those is Se–Se at 3.85 Å.", "Another structure of this formula, one from the Materials Project in space group P6_1, lies 5 meV per atom below the crystal, which counts as a tie, and its volume is about 4% larger.", "No moments survive from a start with parallel spins.", "The band gap is indirect, from a point near k = (0.15, 0.47, 0) to Γ. At their nearest, the two edges' k-points lie 0.28 Å⁻¹ apart. The least direct gap lies at Γ. Here k is in the reciprocal axes of the conventional cell."]}, "run_times": {"relaxation_and_ground_state": ["The learned potential PET-MAD, first guess at the structure, which DFT may not use (10 atoms): 9 s on 4 vCPUs (AMD EPYC).", "r²SCAN+rVV10 single point (10 atoms, 36 k-points, spin-polarised): 17 s on 4 vCPUs (AMD EPYC).", "r²SCAN+rVV10 relaxation (10 atoms, 36 k-points, 9 steps): 36 s on 4 vCPUs (AMD EPYC).", "r²SCAN+rVV10 relaxation (10 atoms, 144 k-points, 5 steps): 18 s on 16 vCPUs (AMD EPYC).", "r²SCAN+rVV10 single point with band energies (10 atoms, 36 k-points, bands at 63 k-points): 11 s on 16 vCPUs (AMD EPYC).", "r²SCAN+rVV10 single point with band energies (10 atoms, 36 k-points, bands at 14 k-points): 13 s on 4 vCPUs (AMD EPYC).", "Together these used 13 vCPU-minutes."]}}